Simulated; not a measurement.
{"formula": "Cu2P8Se3I2", "space_group": "Pbcm", "property": "effective masses", "method": {"name": "r²SCAN+rVV10 without spin–orbit coupling or phonons, as the bare bands' conductivity masses, averaged over each edge's carriers at 300 K", "program": "The DFT code and BoltzTraP2 26.3.1", "known_error": "We have no test on bands as narrow as its holes', whose masses depend strongly on the functional, and whose real carriers often hop as small polarons, while in our tests the electrons' masses of 12 semiconductors were 8% off HSE06's."}, "notes": ["The layers lie in the bc plane.", "A carrier's mass is the harmonic mean over directions.", "The distance to the next band is the least at one k-point, among the states within 0.1 eV of the edge.", "Spin–orbit coupling on its heavy atoms can change the masses markedly.", "Coordinates of k are in the reciprocal axes of the conventional cell.", "The remaining notes are on the crystal's structure and ground state.", "r²SCAN+rVV10 puts Cu's and Ag's filled d levels too high, so such a compound's gap is typically 0.6 to 1.1 eV too narrow, and can close."], "caution": "Some of these results are doubtful; see the notes after them.", "structure": {"cell": {"a": 9.112, "b": 12.362, "c": 13.79}, "sites": [["Cu", "4d", 0.0049, 0.1259, 0.25], ["Cu", "4d", 0.1935, 0.4183, 0.25], ["P", "8e", 0.0757, 0.1932, 0.108], ["P", "8e", 0.1856, 0.0689, 0.0191], ["P", "8e", 0.2362, 0.1676, 0.6126], ["P", "8e", 0.4523, 0.2448, 0.5798], ["Se", "4c", 0.9044, 0.25, 0], ["Se", "8e", 0.3986, 0.0786, 0.1065], ["I", "4d", 0.0998, 0.9233, 0.25], ["I", "4d", 0.281, 0.6173, 0.25]], "relaxed_in": "r²SCAN+rVV10", "starting_structure": "a calculated one from the Materials Project"}, "values": {"electron_mass_mₑ": 0.86, "electron_masses_by_direction_mₑ": {"along c": 0.67, "along a": 0.69, "along b": 1.8}, "electron_mass_within_layers_mₑ": 0.98, "electron_density_of_states_mass_mₑ": 0.89, "effective_density_of_conduction_states_at_300_K_per_cm3": 2.1e+19, "conduction_bottom_at": "zone-boundary point k = (0.5, 0, 0)", "distance_to_the_next_conduction_band_eV": 0.02, "hole_mass_mₑ": 6.5, "hole_masses_by_direction_mₑ": {"along c": 3.6, "along b": 8.6, "along a": 15}, "hole_mass_within_layers_mₑ": 5.0, "hole_density_of_states_mass_mₑ": 6.1, "effective_density_of_valence_states_at_300_K_per_cm3": 3.8e+20, "valence_top_at": "Γ", "distance_to_the_next_valence_band_eV": 0.0}, "ground_state": {"method": "r²SCAN+rVV10", "program": "dft", "energy_above_hull_meV_per_atom": 0, "magnetic_order": "none"}, "notes_on_the_results": {"notes": ["With spin–orbit coupling the valence top is at the zone-boundary point k = (0.5, 0, 0), so the holes' masses may differ from these."]}, "run_times": {"this_property": ["r²SCAN+rVV10 single point with band energies, 6 runs (60 atoms, 8 k-points): from 34 s (bands at 5 k-points) to 10 min (bands at 320 k-points) on 16 vCPUs (Intel Xeon), summing to 34 min.", "BoltzTraP2, band interpolation and Boltzmann transport (60 atoms, 20 bands, 346 irreducible k-points): 7 s on 4 vCPUs (Intel Xeon).", "Together these used 8.9 vCPU-hours."]}}